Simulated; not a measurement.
{"formula": "SrNbH5", "space_group": "Pnnm", "property": "refractive index and optical absorption", "method": {"name": "r²SCAN by independent particles, moved to HSE06's gap, without excitons, local fields, phonons or spin–orbit coupling", "program": "dft", "known_error": "In our tests on 54 crystals with direct gaps over 1.2 eV, it missed the refractive index measured below the gap by 3% on average, while Abbe numbers were about a quarter too high, and absorption near the edge was often only half the measured."}, "notes": ["Coordinates of k are in the reciprocal axes of the conventional cell.", "The remaining notes are on the crystal's structure and ground state.", "The crystal's relaxation began in space group Pmn2_1 with 28 atoms in the primitive cell, and ended within 0.03 Å of the higher symmetry of space group Pnnm."], "caution": "The crystal's structure or ground state is in some doubt; see the notes after the results.", "structure": {"cell": {"a": 4.739, "b": 12.401, "c": 5.301}, "sites": [["Sr", "4g", 0.2425, 0.1515, 0], ["Nb", "4g", 0.2385, 0.4453, 0], ["H", "4e", 0, 0, 0.2493], ["H", "4f", 0, 0.5, 0.2736], ["H", "4g", 0.1648, 0.6021, 0], ["H", "8h", 0.241, 0.8285, 0.2686]], "relaxed_in": "r²SCAN", "starting_structure": "a guess, made by putting other elements into another crystal's structure, and relaxing or resizing it with learned potentials"}, "values": {"refractive_index_at_long_wavelengths": 4.59, "electronic_permittivity": 26.3, "refractive_index_at_589_nm": 2.46, "refractive_index_at_589_nm_by_polarisation": {"along a": 2.23, "along b": 2.74, "along c": 2.4}, "birefringence_at_long_wavelengths": 5.132, "birefringence_at_589_nm": 0.518, "abbe_number": null, "onset_of_direct_absorption_at_1_per_μm_eV": 0.45, "onset_above_band_gap_eV": 0.12, "onset_of_direct_absorption_at_10_per_μm_eV": 0.49, "direct_absorption_at_589_nm_per_μm": 23, "efficiency_of_an_ideal_solar_cell_0.5_μm_thick_by_direct_absorption_percent": 6.0}, "ground_state": {"method": "r²SCAN", "program": "dft", "energy_above_hull_meV_per_atom": 0, "magnetic_order": "none"}, "notes_on_the_results": {"notes": ["Every transition is moved up by 0.17 eV, which makes the least direct gap 0.45 eV, as in HSE06. The band gap in HSE06 is 0.33 eV, and without phonons nothing is absorbed between the two.", "The transition across r²SCAN's least direct gap, at a point near k = (0, 0.02, 0.26), is weak: its Kane energy 2|p|²/m is 0.13 eV, as a mean over polarisations (0.00 along a, 0.03 along b and 0.37 along c). Several states lie at each end, and the Kane energy is summed over those at one end. The first transition at that point whose mean Kane energy is 1 eV or more lies 0.08 eV higher. But absorption is strong just above that gap, so the transition across the least direct gap doesn't describe the edge.", "The polarisations' onsets lie close together: their spread, from where one reaches 1 per μm to where all do, is 0.05 eV.", "Up to 7 eV, the mean ε₂, smoothed by 0.1 eV, has peaks of 44 at 0.6 eV and 6.7 at 2.4 eV.", "Light of 589 nm lies above the direct gap, so the index there is the real part of a complex one, which we haven't tested and which can change fast with the wavelength. The mean index doesn't rise from 656 nm to 486, where it is 2.51 and 1.96, so it has no Abbe number.", "The mean indices, the absorption, its onsets and the efficiency are from n and k averaged over the three principal polarisations, whose permittivities are the eigenvalues of the complex tensor. The electronic permittivity is the mean of those eigenvalues in the static limit, and so needn't be the mean index squared. At 589 nm the three polarisations have indices of 2.23, 2.40 and 2.74, and coefficients 4πk/λ of 48, 13 and 7.5 per μm. Where the polarisations differ much, a real film or powder can be far from their mean, depending on its grains' size and orientation. Strong transitions at lower photon energies push at least one polarisation's ε₁ near or below zero there. Local fields and those transitions' lifetimes would move and weaken that resonance, so the values at this wavelength are only rough.", "Sunlight (AM1.5G) offers 68.5 mA/cm² above the band gap of 0.33 eV, of which a film 500 nm thick on a mirror, with no reflection at its front, absorbs 66.8 by direct transitions. With only the radiative loss of a perfect absorber with that gap, a film's efficiency would be 6.0%.", "The onsets share the error of HSE06's gap. In our tests on 27 semiconductors to which it gave under 1 eV, HSE06 missed the measured gap by 0.2 eV on average.", "The remaining notes are on the crystal's structure and ground state.", "In r²SCAN, a gap as narrow as this crystal's is often half the real one, or less."]}, "run_times": {"this_property": ["HSE06 single point with band energies, 5 runs (28 atoms, 64 k-points): from 31 s (bands at 7 k-points) to 92 s (bands at 6 k-points) on 16 vCPUs, summing to 5.1 min.", "HSE06 single point (28 atoms, 64 k-points): 67 s on 16 vCPUs (Intel Xeon).", "r²SCAN single point with independent-particle optics (28 atoms, 100 k-points, 50-point k-mesh for the optics, 169 bands, k·p interpolation between the k-points): 2.8 min on 4 vCPUs (Intel Xeon).", "r²SCAN single point with independent-particle optics (28 atoms, 100 k-points, 1 k-point for the optics, 72 empty bands): 70 s on 4 vCPUs (Intel Xeon).", "Together these used 1.9 vCPU-hours."]}}